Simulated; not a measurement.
{"formula": "SrAg2F8", "space_group": "I422", "property": "relaxed structure and formation energy", "method": {"name": "r²SCAN", "program": "dft", "known_error": "On oxides and halides in our tests, it missed measured formation enthalpies by 0.07 eV per atom and volumes by 1% on average. Its competing phases and elements may have used one too. Put on one zero, their energies agreed within 0.13 meV per atom in nine of ten, but about one magnetic run in fifty ended in another state."}, "notes": ["A learned potential took the relaxation's first steps, and DFT finished it. No distortion of lower symmetry was looked for, except any that an order of spins or orbitals brings, so the crystal may be unstable against one.", "The hull is built from a list of measured and predicted phases of these elements, in the same method. Most of those were relaxed by a learned potential and then loosely by DFT, which in a few left the potential's cell as it was.", "In our tests the cohesive energies of 22 transition metals missed by 0.4 eV per atom on average, and a compound carries its elements' errors in proportion.", "The formation energy is relative to fcc Ag, fcc Sr (ferromagnetic in r²SCAN, unlike the real metal; the moments lower that metal by about 8 meV per Sr atom) and F₂ molecules.", "In our tests on oxides and fluorides of Cu or Ag that is beyond divalent, the gap in r²SCAN was typically 45 to 65% narrower than HSE06's, which may itself be too wide."], "structure": {"cell": {"a": 5.582, "c": 11.26}, "sites": [["Ag", "4d", 0, 0.5, 0.25], ["Sr", "2a", 0, 0, 0], ["F", "16k", 0.1703, 0.3194, 0.8684]], "relaxed_in": "r²SCAN", "before_relaxation": {"source": "a calculated one, made by putting other elements into a structure from the Materials Project or the Crystallography Open Database and relaxing it with the learned potential PET-OMat", "space_group": "I422", "cell": {"a": 5.782, "c": 11.248}, "sites": [["Ag", "4d", 0, 0.5, 0.25], ["Sr", "2a", 0, 0, 0], ["F", "16k", 0.163, 0.3217, 0.8704]]}}, "values": {"formation_energy_eV_per_atom": -2.047, "energy_above_hull_meV_per_atom": 0, "cohesive_energy_eV_per_atom": 3.37, "band_gap_eV": 1.98, "gap_is_direct": false, "least_direct_gap_eV": 2.09, "density_g_per_cm3": 4.31, "volume_Å3_per_atom": 15.95, "magnetic_order": "none", "dimensions_of_bonding": 3, "is_polar": false, "nearest_neighbours_Å": {"Ag–F": 1.92, "Sr–F": 2.51}, "neighbours": {"Ag": "4 F at 1.92 Å [AgF₄ square]", "Sr": "8 F at 2.51 Å", "F": "1 Ag at 1.92 Å and 1 Sr at 2.51 Å"}, "shortest_distances_of_other_pairs_Å": {"Ag–Ag": 3.95, "Ag–Sr": 3.96}, "lowest_mixture_of_other_formulas": [{"formula": "AgF3", "space_group": "R-3c", "share_of_atoms": 0.727, "formation_energy_eV_per_atom": -1.162, "structure_is_from": "our own calculations"}, {"formula": "SrF2", "space_group": "Fm-3m", "share_of_atoms": 0.273, "formation_energy_eV_per_atom": -4.24, "structure_is_from": "the Materials Project"}], "energy_above_that_mixture_meV_per_atom": -46}, "notes_on_the_results": {"notes": ["Through its 4 F, Ag shares corners with 4 Sr. Through its 8 F, Sr shares corners with 8 Ag.", "Another structure of this formula, one built by analogy with a form of BaAu₂F₈, in space group I-4, lies 2 meV per atom below the crystal, which counts as a tie, and its volume is about 10% smaller.", "The relaxed crystal is itself among the listed phases, one from Alexandria.", "No moments survive from a start with parallel spins.", "The band gap is indirect, from the zone-boundary point k = (0, 0, 1) to the zone-boundary point k = (0.5, 0.5, 0). The least direct gap lies at the zone-boundary point k = (0.5, 0.5, 0). Here k is in the reciprocal axes of the conventional cell."]}, "run_times": {"relaxation_and_ground_state": ["The learned potential PET-MAD, first guess at the structure, which DFT may not use (11 atoms): 10 s on 4 vCPUs (AMD EPYC).", "r²SCAN single point, 2 runs (11 atoms): 10 s (75 k-points, spin-polarised) and 12 s (245 k-points) on 4 vCPUs (AMD EPYC).", "r²SCAN relaxation (11 atoms, 75 k-points, 6 steps): 12 s on 4 vCPUs (AMD EPYC).", "r²SCAN single point with band energies, 3 runs (11 atoms, 75 k-points): from 7 s (bands at 5 k-points) to 20 s (bands at 40 k-points) on 4 vCPUs (AMD EPYC), summing to 38 s.", "Together these used 5.5 vCPU-minutes."]}}